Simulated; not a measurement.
{"formula": "CaMg6MnO8", "space_group": "P4/mmm", "property": "refractive index and optical absorption", "method": {"name": "r²SCAN+U by independent particles, moved to HSE06's gap, without excitons, local fields, phonons or spin–orbit coupling", "program": "dft", "known_error": "We have no test on magnets, and in our tests on 54 other crystals with direct gaps over 1.2 eV, it missed the refractive index measured below the gap by 3% on average."}, "notes": ["In a magnet one shift for all transitions is crude, and those within an ion's own shell, which colour many such crystals, are missing.", "The onsets share the error of HSE06's gap. In our tests on eight chalcogenides of divalent manganese, HSE06 missed the measured gap by 0.3 eV on average, and was about 1 eV too narrow in the one oxide.", "The remaining notes are on the crystal's structure and ground state.", "In our tests on oxides of divalent Mn or Ni, the gap in r²SCAN with a U was mostly too narrow, by up to 1.8 eV.", "r²SCAN+U can choose the wrong magnetic order, or give one to a crystal that really has none."], "caution": "The crystal's structure or ground state is in some doubt; see the notes after the results.", "structure": {"cell": {"a": 4.354, "c": 8.642}, "sites": [["Ca", "1a", 0, 0, 0], ["Mg", "1c", 0.5, 0.5, 0], ["Mg", "1d", 0.5, 0.5, 0.5], ["Mg", "4i", 0, 0.5, 0.2548], ["Mn", "1b", 0, 0, 0.5], ["O", "2e", 0, 0.5, 0.5], ["O", "2f", 0, 0.5, 0], ["O", "2g", 0, 0, 0.2577], ["O", "2h", 0.5, 0.5, 0.2512]], "relaxed_in": "r²SCAN+U (U = 1.7 eV on Mn)", "starting_structure": "a calculated one from the Materials Project"}, "values": {"refractive_index_at_long_wavelengths": 1.78, "electronic_permittivity": 3.17, "refractive_index_at_589_nm": 1.81, "refractive_index_at_589_nm_by_polarisation": {"across c": 1.81, "along c": 1.8}, "birefringence_at_long_wavelengths": 0.013, "birefringence_at_589_nm": 0.015, "abbe_number": 46, "onset_of_direct_absorption_at_1_per_μm_eV": 4.61, "onset_above_band_gap_eV": 1.55, "onset_of_direct_absorption_at_10_per_μm_eV": 6.11, "direct_absorption_at_589_nm_per_μm": 0, "efficiency_of_an_ideal_solar_cell_0.5_μm_thick_by_direct_absorption_percent": 0.1}, "ground_state": {"method": "r²SCAN+U", "program": "dft", "energy_above_hull_meV_per_atom": 94, "magnetic_order": "antiferromagnetic"}, "notes_on_the_results": {"notes": ["Every transition is moved up by 0.79 eV, which makes the least direct gap 3.55 eV, as in HSE06. The band gap in HSE06 is 3.07 eV, and without phonons nothing is absorbed between the two. The calculated cell, of 32 atoms, is nearly 16 copies of a smaller one, whose bands it folds together, so the least direct gap here may be an indirect gap of that smaller cell.", "The transition across r²SCAN+U's least direct gap is forbidden or nearly so: its Kane energy 2|p|²/m is under 0.01 eV. The first transition at that point whose mean Kane energy is 1 eV or more lies 1.86 eV higher.", "Direct absorption that is under 1 per μm, but can still matter in a thick piece, begins at the least direct gap of 3.55 eV.", "Some polarisation reaches 1 per μm at 4.42 eV, and at 4.82 eV all of them do, a spread of 0.40 eV. By axis, it is first reached at 4.42 eV across c and 4.82 eV along c.", "Up to 11 eV, the mean ε₂, smoothed by 0.1 eV, has peaks of 1.8 at 7.3 eV, 2.7 at 8.9 eV and 4.4 at 10.1 eV.", "Sunlight (AM1.5G) offers 1.5 mA/cm² above the band gap of 3.07 eV, of which a film 500 nm thick on a mirror, with no reflection at its front, absorbs 0.0 by direct transitions. With only the radiative loss of a perfect absorber with that gap, a film's efficiency would be 0.1%.", "The remaining notes are on the crystal's structure and ground state.", "Another structure of this formula, one from the Materials Project in space group P4/mmm too but with its atoms arranged differently, lies 19 meV per atom below the crystal."]}, "run_times": {"this_property": ["HSE06 single point with band energies (32 atoms, 32 k-points, bands at 1 k-point, spin-polarised): 40 s on 16 vCPUs (Intel Xeon).", "r²SCAN+U single point with independent-particle optics (32 atoms, 108 k-points, 232 bands, k·p interpolation between the k-points, spin-polarised): 1.8 min on 16 vCPUs (Intel Xeon).", "r²SCAN+U single point with independent-particle optics (32 atoms, 108 k-points, 1 k-point for the optics, 66 empty bands, spin-polarised): 41 s on 16 vCPUs (Intel Xeon).", "Together these used 51 vCPU-minutes."]}}